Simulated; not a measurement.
{"formula": "LiCaGaF6", "space_group": "P-31c", "property": "lattice thermal conductivity", "of": {"temperature_K": 600}, "method": {"name": "the phonons' Boltzmann equation with three-phonon, four-phonon and isotope scattering, and wave-like tunnelling between branches, on forces from r²SCAN", "program": "The DFT code, phono3py 4.13 and FourPhonon 1.3, with our own scripts for the force constants", "known_error": "In our tests near 300 K, some in PBEsol, crystals that were too anharmonic for this method or had imaginary modes came out at 0.3 to 4 times the measured value."}, "notes": ["The crystal is taken as perfectly ordered, and any mixing of its elements on one kind of site, as in a solid solution, would usually lower the conductivity, and greatly if their masses differ widely.", "Wavevectors q are in the reciprocal axes of the conventional cell.", "The remaining notes are on the crystal's structure and ground state.", "The gap of a halide in r²SCAN is typically 25 to 35% too narrow, by our tests."], "caution": "Some of these results are doubtful; see the notes after them.", "values": {"conductivity_W_per_m_K": null}, "structure": {"cell": {"a": 5.065, "c": 9.771}, "sites": [["Li", "2c", "1/3", "2/3", 0.25], ["Ca", "2b", 0, 0, 0], ["Ga", "2d", "2/3", "1/3", 0.25], ["F", "12i", 0.017, 0.3665, 0.6407]], "relaxed_in": "r²SCAN", "starting_structure": "a calculated one from the Materials Project"}, "ground_state": {"method": "r²SCAN", "program": "dft", "energy_above_hull_meV_per_atom": 0, "magnetic_order": "none"}, "notes_on_the_results": {"notes": ["The conductivity isn't settled, since at 600 K the calculated widths of its phonons are on average 10.0% of their frequencies, and we trust this perturbation theory only up to 8%. The fitted force constants give no imaginary phonon.", "The solution itself came to 2.28 W/(m K), as a mean over directions. That and the figures below may be far off, and count as no values. In our tests, crystals that were too anharmonic mostly came out at 0.4 to 0.9 times their measured conductivities, but CuI at 4 times. The force constants were fitted to the forces in 78 randomly displaced supercells, with Born charges found by perturbation theory with r²SCAN.", "By direction, the solution came to 2.31 W/(m K) in the plane of a and b, and 2.21 along c.", "The heat capacity is 3.27 MJ/(m³ K). In displacements as large as classical thermal motion's, the cubic forces are 29% of the harmonic ones. The strongest bonds set that figure, which says little of a loosely held atom. Over all the modes, most of which carry little heat, the phonons' widths are on average 10.0% of their frequencies. Four-phonon collisions make 14% of the scattering of those that carry the heat.", "Half of the heat is carried by phonons below 62 cm⁻¹, and nine tenths below 180, in a spectrum that reaches 599. Half is carried by free paths of over 8.6 nm, in modes that hold 0.78% of the heat capacity. Half is carried by phonons that are faster than 2.9 km/s, and half by those that live longer than 2.5 ps. These medians follow whichever modes still carry the heat, so more scattering can raise them.", "By frequency, in steps of 50 cm⁻¹ from zero, the shares of the heat are 39, 39, 8, 6, 3 and 2%, with 3% above 300. By branch, counted from the lowest at each wavevector, the first 6 carry 24, 26, 19, 6, 4 and 2%, and the other 48 together 20%.", "These are the 8 modes with the largest shares of the heat on this mesh of 405 wavevectors, each with its number of equivalent wavevectors, its frequency, speed and lifetime, and their joint share: branch 1 at q = (1/9, 0, 1/5), ×12, 30 cm⁻¹, 3.1 km/s, 11 ps, 6.6%; branch 2 at q = (1/9, 0, 1/5), ×12, 34 cm⁻¹, 4.0 km/s, 6.0 ps, 6.0%; branch 3 at q = (1/9, 0, 0), ×6, 47 cm⁻¹, 5.4 km/s, 4.9 ps, 5.4%; branch 2 at q = (1/9, 0, 0), ×6, 34 cm⁻¹, 3.9 km/s, 8.5 ps, 4.8%; branch 3 at q = (1/9, 0, 1/5), ×12, 63 cm⁻¹, 5.3 km/s, 2.5 ps, 4.3%; branch 3 at q = (0, 0, 1/5), ×2, 36 cm⁻¹, 5.1 km/s, 12 ps, 3.4%; branch 1 at q = (1/9, 0, 0), ×6, 21 cm⁻¹, 2.4 km/s, 11 ps, 2.4%; branch 2 at q = (1/9, 0, 2/5), ×12, 56 cm⁻¹, 3.9 km/s, 3.2 ps, 2.3%. The modes nearest Γ also stand for the longer waves that the mesh misses, so their shares, and those of the lowest frequencies, depend on the mesh.", "It would be 11% higher without four-phonon scattering, the same with one isotope of each element, and the same by relaxation times. Tunnelling between modes gives 37% of it, or 0.84 W/(m K), which is left out of the shares of the heat above. Our own correction for the longest sound waves, which phono3py's mesh samples poorly, gives 9% of the conductivity. In grains of 100 nm, whose walls scatter every phonon, it is 2.08 W/(m K), or 91% as much. That includes 0.84 W/(m K) of tunnelling, which was calculated again with the walls' scattering added to the modes' widths. Of the heat in those grains, tunnelling aside, half is carried below 64 cm⁻¹ and nine tenths below 195, and the lowest three branches carry 65%. With tunnelling, the conductivity within such a grain is 2.12 W/(m K) along a, 2.12 along b and 2.02 along c. Tunnelling isn't calculated again for the mean values without four-phonon scattering and with one isotope of each element, but is held at 0.84 W/(m K).", "By the fitted force constants, the lowest optical mode at Γ is 91 cm⁻¹, moving the atoms mostly perpendicular to c, with 63% of its kinetic energy on F and 35% on Ga; and the lowest mode of the waves that double the cell, at A, is 59 cm⁻¹, moving the atoms mostly perpendicular to c, with 54% of its kinetic energy on F, 31% on Ga and 12% on Ca. A mode can be low because its atoms are heavy, so these shares needn't show which atom is held most loosely.", "At 600 K its phonons are strongly damped. Heat then also shifts their frequencies, which is left out, and can change the value by a third or more.", "A separate calculation of its harmonic spectrum, by frozen waves, found no imaginary mode at its own wavevectors."]}, "run_times": {"this_property": ["Drawing of randomly displaced supercells: 2 s on 4 vCPUs (AMD EPYC).", "r²SCAN single point, 76 runs: from 6 s (54 atoms, 2×2×2 k-mesh) to 19 s (90 atoms, 2×2×2 k-mesh) on 16 vCPUs, summing to 13 min.", "r²SCAN single point, 6 runs (54 atoms, 6 k-points): 14 to 16 s each on 4 vCPUs (AMD EPYC), summing to 90 s.", "r²SCAN DFPT permittivity and Born charges with their ground state (18 atoms, 48 k-points, further k-points of its own for the field's response): 10 s on 16 vCPUs (AMD EPYC).", "phono3py and FourPhonon, phonon Boltzmann transport with three-phonon scattering and randomly sampled four-phonon processes, after a fit of force constants to given forces (18 atoms, 405 three-phonon q-points): 3.7 min on 16 vCPUs (AMD EPYC).", "Together these used 4.6 vCPU-hours."]}}